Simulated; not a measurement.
{"formula": "ZrMnGe", "space_group": "P4/nmm", "property": "relaxed structure and formation energy", "method": {"name": "r²SCAN", "program": "dft", "known_error": "On magnetic metals in our tests, it missed measured formation enthalpies by 0.08 eV per atom and volumes by 2% on average. Its competing phases and elements may have used any of our builds. Put on one zero, their energies agreed within 0.13 meV per atom in nine of ten, but about one magnetic run in fifty ended in another state."}, "notes": ["A learned potential took the relaxation's first steps, and DFT finished it. No distortion of lower symmetry was looked for, except any that an order of spins or orbitals brings, so the crystal may be unstable against one.", "The hull is built from a list of measured and predicted phases of these elements, in the same method. Most of those were relaxed by a learned potential and then loosely by DFT, which in a few left the potential's cell as it was.", "In our tests the cohesive energies of 22 transition metals missed by 0.4 eV per atom on average, and a compound carries its elements' errors in proportion.", "The states at the Fermi level are averaged over about 0.1 eV.", "The formation energy is relative to ω-Zr (lower in r²SCAN than its usual form), antiferromagnetic δ-Mn (lower in r²SCAN than its usual form) and diamond Ge.", "r²SCAN can give a metal moments that are too large, or that the real one lacks, and can choose the wrong order.", "r²SCAN's large moments on Mn made several metals' volumes over 5% too large in our tests."], "caution": "Some of these results are doubtful; see the notes after them.", "structure": {"origin_choice": 2, "cell": {"a": 3.862, "c": 7.022}, "sites": [["Zr", "2c", 0.25, 0.25, 0.3475], ["Mn", "2a", 0.75, 0.25, 0], ["Ge", "2c", 0.25, 0.25, 0.7472]], "relaxed_in": "r²SCAN", "before_relaxation": {"source": "a calculated one from the Open Quantum Materials Database", "space_group": "P4/nmm", "origin_choice": 2, "cell": {"a": 3.787, "c": 6.918}, "sites": [["Zr", "2c", 0.25, 0.25, 0.3434], ["Mn", "2a", 0.75, 0.25, 0], ["Ge", "2c", 0.25, 0.25, 0.759]]}}, "values": {"formation_energy_eV_per_atom": -0.668, "energy_above_hull_meV_per_atom": 43, "cohesive_energy_eV_per_atom": 4.93, "band_gap_eV": 0.0, "states_at_fermi_level_per_eV_per_atom": 0.43, "unenhanced_sommerfeld_coefficient_mJ_per_K2_per_mol_of_atoms": 1.02, "density_g_per_cm3": 6.94, "volume_Å3_per_atom": 17.45, "magnetic_order": "ferromagnetic", "kind_of_order_is_decided_in_this_method": true, "net_moment_μB_per_formula_unit": 3.54, "dimensions_of_bonding": 3, "is_polar": false, "nearest_neighbours_Å": {"Mn–Ge": 2.62, "Zr–Ge": 2.81}, "neighbours": {"Zr": "5 Ge at 2.81 Å, 4 Mn at 3.11 Å and 4 Zr at 3.47 Å", "Mn": "4 Ge at 2.62 Å, 4 Mn at 2.73 Å and 4 Zr at 3.11 Å [cuboctahedron]", "Ge": "4 Mn at 2.62 Å and 5 Zr at 2.81 Å"}, "shortest_distances_of_other_pairs_Å": {"Ge–Ge": 3.86}, "lowest_mixture_of_other_formulas": [{"formula": "Zr3Mn4Ge4", "space_group": "Immm", "share_of_atoms": 0.458, "formation_energy_eV_per_atom": -0.569, "structure_is_from": "Alexandria"}, {"formula": "Zr5Ge4", "space_group": "P4_12_12", "share_of_atoms": 0.375, "formation_energy_eV_per_atom": -0.921, "structure_is_from": "the Materials Project"}, {"formula": "Mn", "share_of_atoms": 0.167}], "energy_above_that_mixture_meV_per_atom": -62}, "notes_on_the_results": {"notes": ["The crystal lies 43 meV per atom above another structure of this formula, one built by analogy with a form of HfMnGe, in space group P-62m. That structure has a formation energy of −0.711 eV per atom and 17.2 Å³ per atom, and is listed with 9 atoms in its primitive cell. On its own mesh of k-points, that structure's gap is zero in r²SCAN.", "Another structure of this formula, one from the Materials Project in space group Pnma, lies 38 meV per atom below the crystal."]}, "run_times": {"relaxation_and_ground_state": ["The learned potential PET-OMat, first guess at the structure, which DFT may not use (6 atoms): 8 s on 4 vCPUs (AMD EPYC).", "r²SCAN single point, 11 runs (spin-polarised): from 8 s (6 atoms, 100 k-points) to 33 s (6 atoms, 1,024 k-points) on 4 vCPUs (AMD EPYC), summing to 3.0 min.", "r²SCAN single point, 8 runs (spin-polarised): from 11 s (12 atoms, 200 k-points, light settings) to 34 s (12 atoms, 512 k-points) on 16 vCPUs (AMD EPYC), summing to 2.4 min.", "r²SCAN relaxation, 7 runs (spin-polarised): from 11 s (6 atoms, 384 k-points, 6 steps) to 44 s (12 atoms, 192 k-points, 12 steps) on 16 vCPUs (AMD EPYC), summing to 2.5 min.", "r²SCAN single point with band energies (6 atoms, 1,024 k-points, bands at 205 k-points, spin-polarised): 11 s on 16 vCPUs (AMD EPYC).", "Together these used 93 vCPU-minutes."]}}